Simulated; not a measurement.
{"formula": "CaLa3Se4", "space_group": "Pm-3m", "property": "electric field gradients and quadrupole couplings", "method": {"name": "r²SCAN+rVV10", "program": "dft", "known_error": "In our tests on 74 crystals, 83 quadrupole couplings of various elements lay typically 10% from the measured ones, and within 25% four times in five, though small ones can be far off."}, "notes": ["The gradients are for atoms at rest. Vzz is the tensor's principal value of largest size. A coupling is the size of eQVzz/h, for the isotope's tabulated quadrupole moment Q (Stone, IAEA, INDC(NDS)-0833, 2021). A site's number counts its element's sites in the structure's order."], "caution": "Some of these results are doubtful; see the notes after them.", "structure": {"cell": {"a": 6.049}, "sites": [["Ca", "1a", 0, 0, 0], ["La", "3c", 0, 0.5, 0.5], ["Se", "1b", 0.5, 0.5, 0.5], ["Se", "3d", 0.5, 0, 0]], "relaxed_in": "r²SCAN+rVV10", "starting_structure": "a calculated one from the Alexandria database"}, "values": {"sites": {"Ca": {"Vzz_1e21_V_per_m2": 0.0}, "La": {"Vzz_1e21_V_per_m2": -1.18, "asymmetry": 0.0, "Vzz_axis": "along ⟨100⟩ (towards a neighbouring Se)", "isotope": "139La", "quadrupole_coupling_size_MHz": 5.9, "highest_NQR_line_MHz": 1.26}, "Se1": {"Vzz_1e21_V_per_m2": 0.0}, "Se2": {"Vzz_1e21_V_per_m2": 4.73, "asymmetry": 0.0}}}, "ground_state": {"method": "r²SCAN+rVV10", "program": "dft", "energy_above_hull_meV_per_atom": 33, "magnetic_order": "none"}, "notes_on_the_results": {"notes": ["Among the atoms of La, Vzz lies along 3 different directions.", "At Se2, a coarser mesh of k-points may change the gradient by up to a quarter, or by 0.04 × 10²¹ V/m² where it is small."]}, "run_times": {"this_property": ["r²SCAN+rVV10 single point with electric field gradients (8 atoms, 2,048 k-points): 11 s on 16 vCPUs (AMD EPYC).", "r²SCAN+rVV10 single point with electric field gradients (8 atoms, 864 k-points): 18 s on 4 vCPUs (AMD EPYC).", "Together these used 4.1 vCPU-minutes."]}}